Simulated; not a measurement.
{"formula": "LaCuHf2N4", "space_group": "Cmcm", "property": "lattice thermal conductivity", "of": {"temperature_K": 600}, "method": {"name": "the phonons' Boltzmann equation with three-phonon, four-phonon and isotope scattering, and wave-like tunnelling between branches, on forces from r²SCAN", "program": "The DFT code, phono3py 4.13 and FourPhonon 1.3, with our own scripts for the force constants", "known_error": "In our test of r²SCAN near 300 K on 7 crystals with such strongly damped phonons, it was typically a factor of 1.4 from the measured value, and mostly too low."}, "notes": ["The crystal is taken as perfectly ordered, and any mixing of its elements on one kind of site, as in a solid solution, would usually lower the conductivity, and greatly if their masses differ widely.", "The conductivity is a mean over directions, for the perfect lattice as it is at 0 K, whether or not that survives to this temperature.", "The force constants were fitted to the forces in 86 randomly displaced supercells, with Born charges found by perturbation theory with r²SCAN.", "The strongest bonds set the cubic forces' share, which says little of a loosely held atom.", "The carriers' medians are weighted by the heat that each mode carries, and that of the free path needn't be the product of the other two. These medians follow whichever modes still carry the heat, so more scattering can raise them.", "Branches are counted from the lowest at each wavevector.", "The phonons' mesh has 650 wavevectors, and a listed mode's share of the heat is that of all its equivalent wavevectors together. The modes nearest Γ also stand for the longer waves that the mesh misses, so their shares, and those of the lowest frequencies, depend on the mesh. The four-phonon rates are sampled at random, so the lifetime and share of a mode that is scattered mostly that way can be far off.", "Tunnelling between branches is in the conductivity, and is left out of the shares of the heat and of the medians.", "Wavevectors q are in the reciprocal axes of the conventional cell.", "The values leave out spin–orbit coupling."], "caution": "Some of these results are doubtful; see the notes after them.", "values": {"conductivity_W_per_m_K": 2.7, "conductivity_by_axis_W_per_m_K": {"a": 3.6, "b": 2.5, "c": 1.9}, "isotopically_pure_conductivity_W_per_m_K": 2.7, "conductivity_in_100_nm_grains_W_per_m_K": 2.2, "conductivity_by_axis_within_one_100_nm_grain_W_per_m_K": {"a": 3.3, "b": 2.0, "c": 1.5}, "frequency_below_which_heat_is_carried_in_100_nm_grains_cm-1": {"50%": 90, "90%": 300}, "percent_of_heat_by_the_lowest_three_branches_in_100_nm_grains": 43, "lattice_thermal_diffusivity_mm2_per_s": 0.87, "isochoric_heat_capacity_MJ_per_m3_K": 3.07, "heat_carriers": {"median_free_path_nm": 7.2, "median_speed_km_per_s": 2.8, "median_lifetime_ps": 2.8, "percent_of_heat_capacity_that_carries_half_the_heat": 1.1}, "frequency_below_which_heat_is_carried_cm-1": {"50%": 69, "90%": 230}, "percent_of_heat_by_frequency_cm-1": {"0 to 50": 34, "50 to 100": 27, "100 to 150": 16, "150 to 200": 10, "200 to 250": 3, "250 to 300": 1, "300 to 350": 2, "350 to 400": 2, "over 400": 5}, "percent_of_heat_by_branch": {"1": 15, "2": 19, "3": 19, "4": 3, "5": 4, "6": 2, "7 to 48": 39}, "modes_that_carry_the_most_heat": [{"branch": 3, "at": "q = (0, 1/5, 0)", "equivalent_wavevectors": 2, "frequency_cm-1": 39, "speed_km_per_s": 6.2, "lifetime_ps": 32, "percent_of_heat": 5.9}, {"branch": 3, "at": "q = (0, 1/5, 1/5)", "equivalent_wavevectors": 4, "frequency_cm-1": 51, "speed_km_per_s": 5.6, "lifetime_ps": 11, "percent_of_heat": 3.0}, {"branch": 3, "at": "q = (0, 0, 1/5)", "equivalent_wavevectors": 2, "frequency_cm-1": 35, "speed_km_per_s": 5.7, "lifetime_ps": 15, "percent_of_heat": 2.3}, {"branch": 3, "at": "q = (1/13, 0, 1/5)", "equivalent_wavevectors": 4, "frequency_cm-1": 57, "speed_km_per_s": 5.7, "lifetime_ps": 6.5, "percent_of_heat": 2.1}, {"branch": 2, "at": "q = (1/13, 1/5, 0)", "equivalent_wavevectors": 4, "frequency_cm-1": 37, "speed_km_per_s": 3.5, "lifetime_ps": 17, "percent_of_heat": 2.0}, {"branch": 1, "at": "q = (1/13, 0, 0)", "equivalent_wavevectors": 2, "frequency_cm-1": 24, "speed_km_per_s": 3.1, "lifetime_ps": 31, "percent_of_heat": 2.0}, {"branch": 1, "at": "q = (0, 0, 1/5)", "equivalent_wavevectors": 2, "frequency_cm-1": 18, "speed_km_per_s": 2.9, "lifetime_ps": 43, "percent_of_heat": 1.8}, {"branch": 2, "at": "q = (0, 0, 1/5)", "equivalent_wavevectors": 2, "frequency_cm-1": 21, "speed_km_per_s": 3.4, "lifetime_ps": 31, "percent_of_heat": 1.7}], "heat_capacity_weighted_anharmonic_linewidth_percent_of_frequency": 5.9, "cubic_forces_at_classical_thermal_displacements_percent_of_harmonic": 19, "four_phonon_percent_of_heat_carrying_phonons_scattering": 17, "tunnelling_percent_of_conductivity": 19}, "structure": {"cell": {"a": 3.302, "b": 10.955, "c": 11.208}, "sites": [["La", "4c", 0, 0.1028, 0.25], ["Cu", "4c", 0, 0.8375, 0.25], ["Hf", "8f", 0, 0.3657, 0.0556], ["N", "4a", 0, 0, 0], ["N", "4c", 0, 0.4417, 0.25], ["N", "8f", 0, 0.2634, 0.6051]], "relaxed_in": "r²SCAN", "starting_structure": "a calculated one from the Alexandria database"}, "ground_state": {"method": "r²SCAN", "program": "dft", "energy_above_hull_meV_per_atom": 38, "magnetic_order": "none"}, "notes_on_the_results": {"notes": ["The conductivity would be 20% higher without four-phonon scattering, and 1% lower in the relaxation-time approximation.", "Our own correction for the longest sound waves, which phono3py's mesh samples poorly, gives 10% of the conductivity.", "The grains' walls are taken to scatter every phonon. The conductivity in grains includes 0.52 W/(m K) of tunnelling, which was calculated again with the walls' scattering added to the modes' widths. The values by axis within one grain include tunnelling.", "Tunnelling isn't calculated again for the mean values without four-phonon scattering and with one isotope of each element, but is held at 0.52 W/(m K).", "By the fitted force constants, the lowest optical mode at Γ is 65 cm⁻¹, moving the atoms mostly along a, with 71% of its kinetic energy on Hf and 17% on Cu; and the lowest mode of the waves that double the cell, at q = (0, 0, 1/2), is 42 cm⁻¹, moving the atoms mostly along a, with 67% of its kinetic energy on Hf, 16% on La and 11% on Cu. A mode can be low because its atoms are heavy, so these shares needn't show which atom is held most loosely.", "At 600 K its phonons are strongly damped. Heat then also shifts their frequencies, which is left out, and can change the value by a third or more.", "A separate calculation of its harmonic spectrum, by frozen waves, found no imaginary mode at its own wavevectors.", "The remaining notes are on the crystal's structure and ground state.", "In r²SCAN, a gap as narrow as this crystal's is often half the real one, or less."]}, "run_times": {"this_property": ["Drawing of randomly displaced supercells: 2 s on 4 vCPUs (AMD EPYC).", "r²SCAN single point, 90 runs: from 24 s (48 atoms, 45 k-points) to 3.5 min (80 atoms, 45 k-points) on 16 vCPUs, summing to 1.8 h.", "r²SCAN DFPT permittivity and Born charges with their ground state (16 atoms, 192 k-points, further k-points of its own for the field's response): 90 s on 16 vCPUs (AMD EPYC).", "phono3py and FourPhonon, phonon Boltzmann transport with three-phonon scattering and randomly sampled four-phonon processes, after a fit of force constants to given forces (16 atoms, 650 three-phonon q-points): 6.1 min on 16 vCPUs (AMD EPYC).", "Together these used 32 vCPU-hours."]}}